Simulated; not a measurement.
{"formula": "RbCuCoBr5", "space_group": "C2/c", "property": "Bader charges", "method": {"name": "r²SCAN+U+rVV10 (U = 2.3 eV on Co), with Bader's analysis of the density", "program": "our DFT code", "known_error": "In our tests on over 100 crystals, our DFT code's and VASP's mean charges of an element differed by 0.01 e in the median, and by about 0.3 e at most, in perchlorates, where our DFT code's match a calculation with all the electrons."}, "notes": ["Sites are numbered by element in the order of the structure's list, and are given only where an element's atoms differ by 0.05 e or more.", "A Bader charge is not an oxidation state: in a salt it's usually smaller, and in an alloy it also counts how the atoms share the space.", "Our own script averages the atoms' charges, and gives any maximum of the density on a bond between two like atoms of a non-metal or metalloid to those atoms.", "The remaining notes are on the crystal's structure and ground state.", "r²SCAN binds monovalent Cu in halides too weakly against divalent Cu and the metal, by 0.3 to 0.5 eV for each Cu atom in our tests against measurement. So it makes the real CuCl, CuBr and CuI unstable, and halides with less Cu too stable.", "r²SCAN+U+rVV10 can choose the wrong magnetic order, or give one to a crystal that really has none."], "caution": "The crystal's structure or ground state is in some doubt; see the notes after the results.", "structure": {"cell": {"a": 9.404, "b": 11.867, "c": 9.008, "beta": 108.91}, "sites": [["Rb", "4e", 0, 0.3603, 0.25], ["Cu", "4a", 0, 0, 0], ["Co", "4e", 0, 0.7033, 0.25], ["Br", "4e", 0, 0.0716, 0.25], ["Br", "8f", 0.1215, 0.179, 0.605], ["Br", "8f", 0.1781, 0.4077, 0.9461]], "relaxed_in": "r²SCAN+U+rVV10 (U = 2.3 eV on Co)", "starting_structure": "a calculated one from the Alexandria database"}, "values": {"mean_charges_e": {"Rb": 0.85, "Cu": 0.84, "Co": 1.09, "Br": -0.56}, "charges_of_unlike_sites_e": {"Br1": -0.45, "Br2": -0.52, "Br3": -0.64}, "mean_basin_volumes_Å3": {"Rb": 27.9, "Cu": 12.5, "Co": 13.9, "Br": 36.5}}, "ground_state": {"method": "r²SCAN+U+rVV10", "program": "our DFT code", "energy_above_hull_meV_per_atom": 45, "magnetic_order": "antiferromagnetic", "kind_of_order_is_decided_in_this_method": false}, "notes_on_the_results": {"notes": ["The remaining notes are on the crystal's structure and ground state.", "The magnetic order is undecided, since the lowest states are too close to rank with confidence.", "The gap depends on the order: in r²SCAN+U+rVV10 and on the same k-points, another state, with a net moment of 3.0 μB per formula unit, has a gap that is 0.16 eV narrower.", "In its magnetic order, a distortion shifts atoms by up to 0.09 Å, which is averaged out in the structure that is given.", "The crystal has moments on Cu, which has no U, and in our tests on such compounds the gap in r²SCAN+U+rVV10 was typically a third of HSE06's."]}, "run_times": {"this_property": ["Our DFT code, r²SCAN+U+rVV10 single point with Bader charges (32 atoms, 48 k-points, spin-polarised): 3.6 min on 16 vCPUs (Intel Xeon)."]}}